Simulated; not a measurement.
{"formula": "TaRuGe", "space_group": "P-6m2", "property": "relaxed structure and formation energy", "method": {"name": "r²SCAN", "program": "dft", "known_error": "On alloys and other crystals with few anions or none in our tests, it missed measured formation enthalpies by 0.05 eV per atom and volumes by 1.5% on average. Its competing phases and elements may have used any of our builds. Put on one zero, their energies agreed within 0.13 meV per atom in nine of ten, but about one magnetic run in fifty ended in another state."}, "notes": ["A learned potential took the relaxation's first steps, and DFT finished it. No distortion of lower symmetry was looked for, except any that an order of spins or orbitals brings, so the crystal may be unstable against one.", "The values with spin–orbit coupling rest on a further run, with no atom moved. All the others leave it out.", "The hull is built from a list of measured and predicted phases of these elements, in the same method. Most of those were relaxed by a learned potential and then loosely by DFT, which in a few left the potential's cell as it was.", "In our tests the cohesive energies of 22 transition metals missed by 0.4 eV per atom on average, and a compound carries its elements' errors in proportion.", "The states at the Fermi level are averaged over about 0.1 eV.", "The formation energy is relative to bcc Ta, hcp Ru and diamond Ge."], "values": {"formation_energy_eV_per_atom": -0.362, "energy_above_hull_meV_per_atom": 84, "cohesive_energy_eV_per_atom": 6.41, "band_gap_eV": 0.0, "states_at_fermi_level_per_eV_per_atom": 0.46, "unenhanced_sommerfeld_coefficient_mJ_per_K2_per_mol_of_atoms": 1.07, "density_g_per_cm3": 12.87, "volume_Å3_per_atom": 15.26, "magnetic_order": "none", "formation_energy_with_spin_orbit_eV_per_atom": -0.362, "band_gap_with_spin_orbit_eV": 0.0, "states_at_fermi_level_with_spin_orbit_per_eV_per_atom": 0.47, "dimensions_of_bonding": 3, "is_polar": false, "nearest_neighbours_Å": {"Ru–Ge": 2.46, "Ta–Ru": 2.86}, "neighbours": {"Ta": "6 Ru at 2.86 Å, 6 Ge at 2.86 Å and 2 Ta at 2.90 Å", "Ru": "3 Ge at 2.46 Å, 6 Ta at 2.86 Å and 2 Ru at 2.90 Å", "Ge": "3 Ru at 2.46 Å, 6 Ta at 2.86 Å and 2 Ge at 2.90 Å"}, "lowest_mixture_of_other_formulas": [{"formula": "Ta2Ru3Ge2", "space_group": "R3m", "share_of_atoms": 0.694, "formation_energy_eV_per_atom": -0.469, "structure_is_from": "OQMD"}, {"formula": "Ta5Ge3", "space_group": "I4/mcm", "share_of_atoms": 0.216, "formation_energy_eV_per_atom": -0.418, "structure_is_from": "our own calculations"}, {"formula": "Ru2Ge3", "space_group": "Pbcn", "share_of_atoms": 0.09, "formation_energy_eV_per_atom": -0.326, "structure_is_from": "the Materials Project"}], "energy_above_that_mixture_meV_per_atom": 84}, "structure": {"cell": {"a": 4.266, "c": 2.905}, "sites": [["Ta", "1a", 0, 0, 0], ["Ru", "1d", "1/3", "2/3", 0.5], ["Ge", "1f", "2/3", "1/3", 0.5]], "relaxed_in": "r²SCAN", "before_relaxation": {"source": "a calculated one from the Alexandria database", "space_group": "P-6m2", "cell": {"a": 4.302, "c": 2.922}, "sites": [["Ta", "1a", 0, 0, 0], ["Ru", "1d", "1/3", "2/3", 0.5], ["Ge", "1f", "2/3", "1/3", 0.5]]}}, "notes_on_the_results": {"notes": ["Another structure of this formula, one built by analogy with a form of TaRuSi, in space group Ima2, lies 47 meV per atom below the crystal. That structure has a formation energy of −0.409 eV per atom and 15.2 Å³ per atom, and is listed with 18 atoms in its primitive cell. On its own mesh of k-points, that structure's gap is zero in r²SCAN.", "No lower state came from starting with parallel or opposed spins."]}, "run_times": {"relaxation_and_ground_state": ["The learned potential PET-MAD, first guess at the structure, which DFT may not use (3 atoms): 13 s on 4 vCPUs (AMD EPYC).", "r²SCAN single point, 8 runs: from 7 s (3 atoms, 768 k-points, light settings) to 41 s (6 atoms, 384 k-points, spin-polarised, light settings) on 4 vCPUs (Intel Xeon), summing to 2.6 min.", "r²SCAN relaxation (3 atoms, 1,053 k-points, 5 steps): 17 s on 4 vCPUs (Intel Xeon).", "r²SCAN relaxation (3 atoms, 5,888 k-points, 5 steps): 17 s on 16 vCPUs (Intel Xeon).", "r²SCAN single point with band energies (3 atoms, 1,134 k-points, bands at 378 k-points): 12 s on 4 vCPUs (Intel Xeon).", "r²SCAN single point with density of states (3 atoms, 3,920 k-points): 28 s on 4 vCPUs (Intel Xeon).", "r²SCAN+SOC single point with density of states (3 atoms, 3,920 k-points): 22 s on 16 vCPUs (Intel Xeon).", "Together these used 25 vCPU-minutes."]}}